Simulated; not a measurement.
{"formula": "CePdBi", "space_group": "F-43m", "property": "refractive index and optical absorption", "method": {"name": "r²SCAN+rVV10 by independent particles, moved to HSE06's gap, without excitons, local fields, phonons or spin–orbit coupling", "program": "dft", "known_error": "We have no test on magnets, and in our tests on 54 other crystals with direct gaps over 1.2 eV, it missed the refractive index measured below the gap by 3% on average."}, "notes": ["Spin–orbit coupling, which is left out, splits a partly filled f shell, and may change the gap and this spectrum markedly.", "The onsets share the error of HSE06's gap. We have no test on such magnets, and in our tests on 44 magnetic insulators of 3d metals HSE06 missed the measured gap by 0.7 eV on average.", "The remaining notes are on the crystal's structure and ground state.", "r²SCAN leaves the 4f electron of trivalent Ce at the Fermi level, which can make an insulator a metal. A partly filled 4f shell has several states in r²SCAN, and a calculation can end in one that is up to 0.1 eV per atom above the lowest.", "The ground state's two gaps alone don't show whether spin–orbit coupling has inverted the bands.", "In our tests on intermetallic compounds and pnictides of trivalent Ce, HSE06 narrowed the gap in over a third, and widened it in most others. So the gap in r²SCAN+rVV10 can be too wide as well as too narrow.", "With spin–orbit coupling a gap in r²SCAN+rVV10 is usually too narrow, unless the bands are inverted, so it needn't be nearer the real one than the gap without.", "r²SCAN+rVV10 can choose the wrong magnetic order, or give one to a crystal that really has none."], "caution": "Some of these results are doubtful; see the notes after them.", "values": {"refractive_index_at_long_wavelengths": 3.99, "electronic_permittivity": 15.9, "refractive_index_at_589_nm": 5.39, "abbe_number": null, "onset_of_direct_absorption_at_1_per_μm_eV": 1.11, "onset_above_band_gap_eV": 0.59, "onset_of_direct_absorption_at_10_per_μm_eV": 1.61, "direct_absorption_at_589_nm_per_μm": 33, "efficiency_of_an_ideal_solar_cell_0.5_μm_thick_by_direct_absorption_percent": 9.9}, "structure": {"cell": {"a": 6.827}, "sites": [["Ce", "4a", 0, 0, 0], ["Pd", "4c", 0.25, 0.25, 0.25], ["Bi", "4b", 0.5, 0.5, 0.5]], "relaxed_in": "r²SCAN+rVV10", "starting_structure": "a calculated one from the Materials Project"}, "ground_state": {"method": "r²SCAN+rVV10", "program": "dft", "energy_above_hull_meV_per_atom": 0, "magnetic_order": "antiferromagnetic", "kind_of_order_is_decided_in_this_method": false}, "notes_on_the_results": {"notes": ["Every transition is moved up by 0.62 eV, which makes the least direct gap 1.09 eV, as in HSE06. The band gap in HSE06 is 0.52 eV, and without phonons nothing is absorbed between the two.", "The transition across r²SCAN+rVV10's least direct gap is weak: its Kane energy 2|p|²/m is 0.06 eV, as a mean over polarisations. The first transition at that point whose mean Kane energy is 1 eV or more lies 0.94 eV higher.", "Up to 8 eV, the mean ε₂, smoothed, has peaks of 23 at 2.3 eV, 17 at 4.5 eV and 7.7 at 7.0 eV.", "Light of 589 nm lies above the direct gap, so the index there is the real part of a complex one, which we haven't tested and which can change fast with the wavelength. The mean index doesn't rise from 656 nm to 486, where it is 4.96 and 3.54, so it has no Abbe number.", "Sunlight (AM1.5G) offers 66.2 mA/cm² above the band gap of 0.52 eV, of which a film 500 nm thick on a mirror, with no reflection at its front, absorbs 43.2 by direct transitions. With only the radiative loss of a perfect absorber with that gap, a film's efficiency would be 9.9%. With so indirect a gap a real film also absorbs with a phonon's help, as silicon does, and could be far more efficient. That is as uncertain as the absorption near the edge.", "The shift exceeds the gap that it corrects, so the strength of the absorption near the edge is uncertain. Where that absorption is strong, the index is uncertain too, even at long wavelengths. In a magnet one shift for all transitions is crude, and those within an ion's own shell, which colour many such crystals, are missing. Its magnetic order, with its orbitals, has less symmetry than the given structure, and so adds to any difference between polarisations. Domains, or warmth, would average that part out. With Bi, spin–orbit coupling could lower the edge by as much as 1.2 eV. If p, d or f levels of Bi form a band edge, spin–orbit coupling mixes them, which can brighten a weak or forbidden transition, though not one that parity forbids. r²SCAN+rVV10 misplaces the f levels of Ce, so the transitions from or to them are unreliable.", "The order of its spins splits polarisations that the given structure makes alike, so the spread of the onsets is unsure, and the birefringence may owe something to that order.", "The remaining notes are on the crystal's structure and ground state.", "The magnetic order is undecided, since the lowest states are too close to rank with confidence.", "The gap depends on the order: in r²SCAN+rVV10 and on the same k-points, another state, with a net moment of 1.0 μB per formula unit, has a gap that is 0.14 eV narrower."]}, "run_times": {"this_property": ["HSE06 single point with band energies, 2 runs (6 atoms, 49 k-points, bands at 4 k-points, spin-polarised): 83 s to 1.7 min each on 16 vCPUs (AMD EPYC).", "PBEsol+U single point, 3 runs (6 atoms, 25 k-points, spin-polarised): 6 to 11 s each on 4 vCPUs (AMD EPYC), summing to 27 s.", "PBEsol+U search for the lowest filling of the orbitals (6 atoms, 25 k-points, spin-polarised, light settings): 8 s on 4 vCPUs (AMD EPYC).", "r²SCAN+rVV10 single point with independent-particle optics, 2 runs (6 atoms, 256 k-points, spin-polarised): 61 s (1 k-point for the optics, 43 empty bands) and 9.7 min (64 empty bands) on 4 vCPUs (AMD EPYC).", "Together these used 95 vCPU-minutes."]}}